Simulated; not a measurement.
{"formula": "TlHgGaF6", "space_group": "P312", "property": "Bader charges", "method": {"name": "r²SCAN, with Bader's analysis of the density", "program": "our DFT code", "known_error": "In our tests on over 100 crystals, our DFT code's and VASP's mean charges of an element differed by 0.01 e in the median, and by about 0.3 e at most, in perchlorates, where our DFT code's match a calculation with all the electrons."}, "notes": ["A Bader charge is not an oxidation state: in a salt it's usually smaller, and in an alloy it also counts how the atoms share the space.", "Our own script averages the atoms' charges, and gives any maximum of the density on a bond between two like atoms of a non-metal or metalloid to those atoms.", "The values leave out spin–orbit coupling.", "The remaining notes are on the crystal's structure and ground state.", "Without spin–orbit coupling, the gap in r²SCAN of a halide of Tl or Pb is typically about 10% too narrow."], "values": {"mean_charges_e": {"Tl": 0.94, "Hg": 1.34, "Ga": 2.18, "F": -0.74}, "mean_basin_volumes_Å3": {"Tl": 32.0, "Hg": 19.6, "Ga": 6.5, "F": 15.9}}, "structure": {"cell": {"a": 5.726, "c": 5.65}, "sites": [["Tl", "1a", 0, 0, 0], ["Hg", "1d", "1/3", "2/3", 0.5], ["Ga", "1f", "2/3", "1/3", 0.5], ["F", "6l", 0.4016, 0.0525, 0.6914]], "relaxed_in": "r²SCAN", "starting_structure": "a calculated one from the Alexandria database"}, "ground_state": {"method": "r²SCAN", "program": "our DFT code", "energy_above_hull_meV_per_atom": 36, "magnetic_order": "none"}, "notes_on_the_results": {"notes": ["The basins leave out 4% of the cell, where the density is under 0.001 electrons per bohr³."]}, "run_times": {"this_property": ["Our DFT code, r²SCAN single point with Bader charges (9 atoms, 7×7×7 k-mesh): 21 s on 4 vCPUs (Intel Xeon)."]}}